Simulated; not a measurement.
{"formula": "KCuUS4", "space_group": "P-1", "property": "band gap", "method": {"name": "HSE06, without phonons or spin–orbit coupling", "program": "dft", "known_error": "We have no test on such magnets, and in our tests on four magnetic dioxides of actinides HSE06 missed the measured gap by 0.3 eV on average."}, "notes": ["The least direct gap is taken within one spin.", "HSE06's band edges were sought on its k-mesh, at points where the ground state's bands lie at or near their edges, and where its own levels pointed to a narrower gap. So a place that symmetry doesn't fix is usually taken from those bands, and is only rough.", "Spin–orbit coupling, which is left out, splits a partly filled f shell, and may change this gap markedly.", "Coordinates of k are in the reciprocal axes of the conventional cell.", "The remaining notes are on the crystal's structure and ground state.", "A partly filled 5f shell has several states in r²SCAN, and a calculation can end in one that is up to 0.1 eV per atom above the lowest, with another gap and another ranking of the magnetic orders. An order of the 5f electrons can distort a crystal far more here than it really does: in our tests it strained a cubic one by 3.5%.", "The ground state's moments on uranium are the spins alone, without the orbital moments that spin–orbit coupling brings. The real moments on uranium, and their order, may be quite different, or they may vanish.", "r²SCAN puts the filled 5f levels of uranium too high and the empty ones too low, so the real gap may be much wider than r²SCAN's.", "r²SCAN can choose the wrong magnetic order, or give one to a crystal that really has none."], "caution": "The crystal's structure or ground state is in some doubt; see the notes after the results.", "structure": {"cell": {"a": 6.692, "b": 8.87, "c": 11.746, "alpha": 89.86, "beta": 84.03, "gamma": 70.47}, "sites": [["K", "2i", 0.2203, 0.0593, 0.1303], ["K", "2i", 0.2484, 0.042, 0.6127], ["Cu", "2i", 0.2019, 0.3543, 0.3717], ["Cu", "2i", 0.303, 0.3094, 0.8847], ["U", "2i", 0.1894, 0.5802, 0.1255], ["U", "2i", 0.2925, 0.5364, 0.6602], ["S", "2i", 0.0015, 0.3985, 0.6593], ["S", "2i", 0.0016, 0.7988, 0.6208], ["S", "2i", 0.0952, 0.5734, 0.8856], ["S", "2i", 0.1014, 0.1498, 0.8817], ["S", "2i", 0.4162, 0.7165, 0.246], ["S", "2i", 0.4659, 0.3234, 0.4782], ["S", "2i", 0.4782, 0.7053, 0.9736], ["S", "2i", 0.479, 0.3031, 0.2115]], "relaxed_in": "r²SCAN", "starting_structure": "a calculated one from the Alexandria database"}, "values": {"band_gap_eV": 1.46, "gap_type": "between opposite spins", "valence_top_at": "zone-boundary point k = (0.5, 0.5, 0)", "conduction_bottom_at": "zone-boundary point k = (0.5, 0, 0.5)", "least_direct_gap_eV": 1.51, "least_direct_gap_at": "near k = (0.44, 0.66, 0.27)", "band_gap_with_spin_orbit_eV": null}, "ground_state": {"method": "r²SCAN", "program": "dft", "energy_above_hull_meV_per_atom": 45, "band_gap_eV": 0.61, "band_gap_with_spin_orbit_eV": 0.44, "magnetic_order": "ferrimagnetic", "kind_of_order_is_decided_in_this_method": false}, "notes_on_the_results": {"notes": ["The valence top is in the spin of the negative moments, and the conduction bottom in the other.", "HSE06 with spin–orbit coupling isn't set up here for magnets. The change that the coupling makes in r²SCAN would leave a gap of 1.29 eV, but what it does to this partly filled shell there needn't hold in HSE06.", "The remaining notes are on the crystal's structure and ground state.", "The crystal's relaxation began in space group P2_1/m with 14 atoms in the primitive cell, and didn't keep that symmetry.", "The magnetic order is undecided, since a start with parallel spins from this structure ends lower. Its opposed U moments are equal, as in an antiferromagnet, and it counts as ferrimagnetic only because no symmetry relates their sites.", "Against the structure on which the magnetic orders were first compared, the lowest one's relaxation strains the crystal by up to 5.8% and shifts atoms by up to 0.53 Å.", "Relaxed from the crystal's structure, a start with parallel spins ends as low or lower, so the magnetic order is in doubt.", "The ground state's band edges weren't searched for again with spin–orbit coupling, so its gap with that may be too wide."]}, "run_times": {"this_property": ["HSE06 single point with band energies, 2 runs (28 atoms, 12 k-points, bands at 13 k-points, spin-polarised): 33 to 36 min each on 32 vCPUs (Intel Xeon).", "PBEsol+U single point, 2 runs (28 atoms, 6 k-points, spin-polarised): 47 s to 10 min each on 4 vCPUs (Intel Xeon).", "PBEsol+U search for the lowest filling of the orbitals (28 atoms, 6 k-points, spin-polarised, light settings): 9.9 min on 4 vCPUs (Intel Xeon).", "Together these used 38 vCPU-hours."]}}